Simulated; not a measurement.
{"formula": "KPaS3", "space_group": "R-3", "property": "relaxed structure and formation energy", "method": {"name": "r²SCAN+rVV10", "program": "dft", "known_error": "On compounds of Pa to Cm in our tests, with or without rVV10, it missed over 50 measured formation enthalpies by 0.07 to 0.08 eV per atom and 147 volumes by 2.2% on average. Its competing phases and elements may have used any of our builds. Put on one zero, their energies agreed within 0.13 meV per atom in nine of ten, but about one magnetic run in fifty ended in another state."}, "notes": ["The values with spin–orbit coupling rest on a further run, with no atom moved. All the others leave it out. With Pa to Cm we haven't tested the coupling's effect on the formation energy against measurement, and it can differ much between functionals and between programs.", "The hull is built from a list of measured and predicted phases of these elements, in the same method. Most of those were relaxed by a learned potential and then loosely by DFT, which in a few left the potential's cell as it was.", "In our tests the cohesive energies of Th to Cm missed by up to 1 eV per atom.", "The formation energy is relative to bcc K, tetragonal Pa and orthorhombic S₈.", "Few compounds of Pa have been made, so a missing competing phase is likelier than usual.", "Protactinium has no stable isotope, so this crystal is radioactive.", "The gap in r²SCAN+rVV10 is typically 20 to 30% too narrow, by our tests.", "With spin–orbit coupling a gap in r²SCAN+rVV10 is usually too narrow, so it needn't be nearer the real one than the gap without."], "caution": "Some of these results are doubtful; see the notes after them.", "values": {"formation_energy_eV_per_atom": -1.785, "energy_above_hull_meV_per_atom": 0, "cohesive_energy_eV_per_atom": 5.19, "band_gap_eV": 2.11, "gap_is_direct": false, "least_direct_gap_eV": 2.12, "density_g_per_cm3": 4.11, "volume_Å3_per_atom": 29.62, "magnetic_order": "none", "formation_energy_with_spin_orbit_eV_per_atom": -1.8, "band_gap_with_spin_orbit_eV": 1.92, "least_direct_gap_with_spin_orbit_eV": 1.94, "dimensions_of_bonding": 3, "is_polar": false, "nearest_neighbours_Å": {"Pa–S": 2.64, "K–S": 3.09}, "neighbours": {"K": "6 S (3 at 3.09 and 3 at 3.30 Å) [KS₆ octahedron, angles 68 to 105°]", "Pa": "6 S (3 at 2.64 and 3 at 2.65 Å) [PaS₆ octahedron, angles 79 to 103°]", "S": "2 Pa at 2.64 and 2.65 Å (101° apart) and 2 K at 3.09 and 3.30 Å"}, "lowest_mixture_of_other_formulas": [{"formula": "KPa2S5", "space_group": "P2_1/c", "share_of_atoms": 0.64, "formation_energy_eV_per_atom": -1.89, "structure_is_by_analogy": true}, {"formula": "K3PaS4", "space_group": "P2/c", "share_of_atoms": 0.32, "formation_energy_eV_per_atom": -1.751, "structure_is_by_analogy": true}, {"formula": "S", "share_of_atoms": 0.04}], "energy_above_that_mixture_meV_per_atom": -15}, "structure": {"cell": {"a": 7.087, "c": 20.425}, "sites": [["K", "6c", 0, 0, 0.1355], ["Pa", "6c", 0, 0, 0.3369], ["S", "18f", 0.0071, 0.4024, 0.926]], "relaxed_in": "r²SCAN+rVV10", "before_relaxation": {"source": "a guess, made by putting other elements into another crystal's structure, and relaxing or resizing it with learned potentials", "space_group": "R-3", "cell": {"a": 7.099, "c": 21.384}, "sites": [["K", "6c", 0, 0, 0.1392], ["Pa", "6c", 0, 0, 0.3357], ["S", "18f", 0.0051, 0.3982, 0.9293]]}}, "notes_on_the_results": {"notes": ["DFT reaches this structure both by itself and after a learned potential has taken the relaxation's first steps. No distortion of lower symmetry was looked for, except any that an order of spins or orbitals brings, so the crystal may be unstable against one.", "Through its 6 S, Pa shares edges with 3 Pa. That count leaves out K.", "Learned potentials relaxed some other structures of this formula and put them higher, and DFT didn't calculate them, so one may still be lower. The nearest is in space group Pm-3m, and is estimated to lie about 25 meV per atom higher.", "The relaxed crystal is itself among the listed phases, one built by analogy with a form of TlPaS₃.", "No moments survive from a start with parallel spins.", "The band gap is indirect, from Γ to a point near k = (0, 0, 0.49). At their nearest, the two edges' k-points lie 0.15 Å⁻¹ apart. The least direct gap lies at Γ. Here k is in the reciprocal axes of the conventional cell."]}, "run_times": {"relaxation_and_ground_state": ["The learned potential PET-MAD, first guess at the structure, which DFT may not use (10 atoms): 13 s on 4 vCPUs (AMD EPYC).", "r²SCAN+rVV10 single point, 4 runs (10 atoms): from 8 s (36 k-points, spin-polarised) to 13 s (25 k-points) on 4 vCPUs, summing to 38 s.", "r²SCAN+rVV10 relaxation, 2 runs (10 atoms): 7 s (25 k-points, 4 steps) and 11 s (36 k-points, 7 steps) on 4 vCPUs (AMD EPYC).", "r²SCAN+rVV10 relaxation (10 atoms, 50 k-points, 2 steps): 4 s on 16 vCPUs (AMD EPYC).", "r²SCAN+rVV10 single point with band energies, 3 runs (10 atoms, 50 k-points): from 9 s (bands at 37 k-points) to 16 s (bands at 26 k-points) on 4 vCPUs, summing to 40 s.", "r²SCAN+rVV10+SOC single point with band energies, 2 runs (10 atoms, 25 k-points): 8 s (bands at 10 k-points) and 9 s (with a search for the band edges over many further k-points) on 16 vCPUs (Intel Xeon).", "Together these used 13 vCPU-minutes."]}}